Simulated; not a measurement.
{"formula": "InBiPo", "space_group": "Pnma", "property": "Bader charges", "method": {"name": "r²SCAN+rVV10, with Bader's analysis of the density", "program": "our DFT code", "known_error": "In our tests on over 100 crystals, our DFT code's and VASP's mean charges of an element differed by 0.01 e in the median, and by about 0.3 e at most, in perchlorates, where our DFT code's match a calculation with all the electrons."}, "notes": ["A Bader charge is not an oxidation state: in a salt it's usually smaller, and in an alloy it also counts how the atoms share the space.", "Our own script averages the atoms' charges, and gives any maximum of the density on a bond between two like atoms of a non-metal or metalloid to those atoms.", "The values leave out spin–orbit coupling.", "The remaining notes are on the crystal's structure and ground state.", "Nearly all the compounds of Po from which the hull is built are copies of like elements' compounds, so a missing competing phase is likelier than usual.", "Without spin–orbit coupling, the gap in r²SCAN+rVV10 of a compound of Pb, Bi or Po can be far wider than the real one, as it is in PbTe and Bi₂Te₃.", "With spin–orbit coupling a gap in r²SCAN+rVV10 is usually too narrow, so it needn't be nearer the real one than the gap without."], "structure": {"cell": {"a": 17.401, "b": 4.49, "c": 5.535}, "sites": [["In", "4c", 0.1693, 0.25, 0.1448], ["Bi", "4c", 0.0328, 0.25, 0.8421], ["Po", "4c", 0.331, 0.25, 0.995]], "relaxed_in": "r²SCAN+rVV10", "starting_structure": "a guess, made by putting other elements into another crystal's structure, with its cell estimated from like compounds, by learned potentials and a fit to DFT's volumes"}, "values": {"mean_charges_e": {"In": 0.52, "Bi": -0.02, "Po": -0.5}, "mean_basin_volumes_Å3": {"In": 26.9, "Bi": 38.4, "Po": 42.9}}, "ground_state": {"method": "r²SCAN+rVV10", "program": "our DFT code", "energy_above_hull_meV_per_atom": 0, "magnetic_order": "none"}, "run_times": {"this_property": ["Our DFT code, r²SCAN+rVV10 single point with Bader charges (12 atoms, 112 k-points): 59 s on 4 vCPUs (Intel Xeon)."]}}